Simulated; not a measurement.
{"formula": "Bi2Ti4O11", "space_group": "C2/c", "property": "lattice thermal conductivity", "of": {"temperature_K": 300}, "method": {"name": "the phonons' Boltzmann equation with three-phonon, four-phonon and isotope scattering, and wave-like tunnelling between branches, on forces from r²SCAN", "program": "The DFT code, phono3py 4.13 and FourPhonon 1.3, with our own scripts for the force constants", "known_error": "In our test of r²SCAN near 300 K on 7 crystals with such strongly damped phonons, it was typically a factor of 1.4 from the measured value, and mostly too low."}, "notes": ["The conductivity is a mean over directions, for the perfect lattice as it is at 0 K, whether or not that survives to this temperature.", "The force constants were fitted to the forces in 70 randomly displaced supercells, with Born charges found by perturbation theory with r²SCAN.", "The strongest bonds set the cubic forces' share, which says little of a loosely held atom.", "The carriers' medians are weighted by the heat that each mode carries, and that of the free path needn't be the product of the other two. These medians follow whichever modes still carry the heat, so more scattering can raise them.", "Branches are counted from the lowest at each wavevector.", "The phonons' mesh has 162 wavevectors, and a listed mode's share of the heat is that of all its equivalent wavevectors together. The modes nearest Γ also stand for the longer waves that the mesh misses, so their shares, and those of the lowest frequencies, depend on the mesh.", "Tunnelling between branches is in the conductivity, and is left out of the shares of the heat and of the medians.", "The grains' walls are taken to scatter every phonon. The values by axis within one grain have the bulk crystal's tunnelling.", "Wavevectors q are in the reciprocal axes of the conventional cell.", "The vibrations are calculated without spin–orbit coupling, which can shift them with such heavy atoms."], "caution": "Some of these results are doubtful; see the notes after them.", "values": {"conductivity_W_per_m_K": 2.6, "conductivity_by_axis_W_per_m_K": {"a": 2.5, "b": 3.1, "c": 2.2}, "principal_conductivities_W_per_m_K": [2.1, 2.6, 3.1], "isotopically_pure_conductivity_W_per_m_K": 2.6, "conductivity_in_100_nm_grains_W_per_m_K": 2.3, "conductivity_by_axis_within_one_100_nm_grain_W_per_m_K": {"a": 2.1, "b": 2.8, "c": 1.8}, "frequency_below_which_heat_is_carried_in_100_nm_grains_cm-1": {"50%": 104, "90%": 341}, "percent_of_heat_by_the_lowest_three_branches_in_100_nm_grains": 31, "lattice_thermal_diffusivity_mm2_per_s": 1.0, "isochoric_heat_capacity_MJ_per_m3_K": 2.6, "heat_carriers": {"median_free_path_nm": 5.3, "median_speed_km_per_s": 2.1, "median_lifetime_ps": 3.9, "percent_of_heat_capacity_that_carries_half_the_heat": 2.0}, "frequency_below_which_heat_is_carried_cm-1": {"50%": 63, "90%": 321}, "percent_of_heat_by_frequency_cm-1": {"0 to 50": 44, "50 to 100": 14, "100 to 150": 12, "150 to 200": 6, "200 to 250": 4, "250 to 300": 7, "300 to 350": 5, "350 to 400": 2, "400 to 450": 1, "over 450": 4}, "percent_of_heat_by_branch": {"1": 20, "2": 18, "3": 5, "4": 2, "5": 3, "6": 2, "7 to 102": 50}, "modes_that_carry_the_most_heat": [{"branch": 1, "at": "q = (0, 0, 1/3)", "equivalent_wavevectors": 2, "frequency_cm-1": 23, "speed_km_per_s": 3.0, "lifetime_ps": 40, "percent_of_heat": 4.4}, {"branch": 1, "at": "q = (0, 1/9, 0)", "equivalent_wavevectors": 2, "frequency_cm-1": 28, "speed_km_per_s": 2.6, "lifetime_ps": 39, "percent_of_heat": 4.3}, {"branch": 2, "at": "q = (0, 0, 1/3)", "equivalent_wavevectors": 2, "frequency_cm-1": 26, "speed_km_per_s": 2.9, "lifetime_ps": 42, "percent_of_heat": 4.3}, {"branch": 1, "at": "q = (1/3, 0, 0)", "equivalent_wavevectors": 2, "frequency_cm-1": 21, "speed_km_per_s": 2.4, "lifetime_ps": 58, "percent_of_heat": 4.1}, {"branch": 2, "at": "q = (1/3, 0, 0)", "equivalent_wavevectors": 2, "frequency_cm-1": 23, "speed_km_per_s": 2.9, "lifetime_ps": 36, "percent_of_heat": 3.6}, {"branch": 3, "at": "q = (1/3, 0, 0)", "equivalent_wavevectors": 2, "frequency_cm-1": 40, "speed_km_per_s": 4.2, "lifetime_ps": 11, "percent_of_heat": 2.2}, {"branch": 2, "at": "q = (0, 1/9, 1/3)", "equivalent_wavevectors": 4, "frequency_cm-1": 36, "speed_km_per_s": 2.4, "lifetime_ps": 16, "percent_of_heat": 2.2}, {"branch": 2, "at": "q = (0, 1/9, 0)", "equivalent_wavevectors": 2, "frequency_cm-1": 33, "speed_km_per_s": 2.8, "lifetime_ps": 17, "percent_of_heat": 2.1}], "heat_capacity_weighted_anharmonic_linewidth_percent_of_frequency": 4.1, "cubic_forces_at_classical_thermal_displacements_percent_of_harmonic": 14, "four_phonon_percent_of_heat_carrying_phonons_scattering": 10, "tunnelling_percent_of_conductivity": 36}, "structure": {"cell": {"a": 14.673, "b": 3.805, "c": 15, "beta": 93.01}, "sites": [["Bi", "8f", 0.1788, 0.1717, 0.3197], ["Ti", "8f", 0.0522, 0.2508, 0.6403], ["Ti", "8f", 0.1464, 0.26, 0.0171], ["O", "4e", 0, 0.7718, 0.25], ["O", "8f", 0.054, 0.2496, 0.9254], ["O", "8f", 0.0786, 0.2519, 0.1285], ["O", "8f", 0.1376, 0.2469, 0.5345], ["O", "8f", 0.1839, 0.259, 0.7228], ["O", "8f", 0.2308, 0.2335, 0.9171]], "relaxed_in": "r²SCAN", "starting_structure": "a measured one from the Crystallography Open Database"}, "ground_state": {"method": "r²SCAN", "program": "dft", "energy_above_hull_meV_per_atom": 0, "magnetic_order": "none"}, "notes_on_the_results": {"notes": ["The direction of the lowest principal value lies 30° from c.", "The conductivity would be 7% higher without four-phonon scattering, and unchanged in the relaxation-time approximation.", "Our own correction for the longest sound waves, which phono3py's mesh samples poorly, gives 10% of the conductivity.", "Tunnelling isn't calculated again for the mean values without four-phonon scattering, with one isotope of each element and in grains, but is held at 0.93 W/(m K).", "By the fitted force constants, the lowest optical mode at Γ is 45 cm⁻¹, moving the atoms mostly along b, with 97% of its kinetic energy on Bi; and the lowest mode of the waves that double the cell, at q = (0, 0, 1/2), is 33 cm⁻¹, with 69% of its kinetic energy on Bi, 16% on Ti and 15% on O. Under 40 cm⁻¹ the fit can be off by tens of cm⁻¹, and can hide a weak instability.", "At 300 K its phonons are strongly damped. Heat then also shifts their frequencies, which is left out, and can change the value by a third or more.", "A separate calculation of its harmonic spectrum, by frozen waves, found no imaginary mode at its own wavevectors.", "The remaining notes are on the crystal's structure and ground state.", "Without spin–orbit coupling, a wide gap in r²SCAN of an oxide of Bi is typically within about 10% of the measured edge of absorption."]}, "run_times": {"this_property": ["Drawing of randomly displaced supercells: 4 s on 4 vCPUs (AMD EPYC).", "r²SCAN single point, 74 runs: from 13 s (136 atoms, 2 k-points) to 63 s (170 atoms, 4 k-points) on 16 vCPUs (AMD EPYC), summing to 33 min.", "r²SCAN DFPT permittivity and Born charges with their ground state (34 atoms, 48 k-points, further k-points of its own for the field's response): 85 s on 16 vCPUs (AMD EPYC).", "phono3py and FourPhonon, phonon Boltzmann transport with three-phonon scattering and randomly sampled four-phonon processes, after a fit of force constants to given forces (34 atoms, 162 three-phonon q-points): 12 min on 16 vCPUs (AMD EPYC).", "Together these used 12 vCPU-hours."]}}